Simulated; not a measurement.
{"formula": "EuMoO4F", "space_group": "P2_1/c", "property": "refractive index and optical absorption", "method": {"name": "r²SCAN by independent particles, moved to HSE06's gap, without excitons, local fields, phonons or spin–orbit coupling", "program": "dft", "known_error": "We have no test on magnets, and in our tests on 54 other crystals with direct gaps over 1.2 eV, it missed the refractive index measured below the gap by 3% on average."}, "notes": ["Spin–orbit coupling, which is left out, splits a partly filled f shell, and may change the gap and this spectrum markedly.", "The onsets share the error of HSE06's gap. We have no test on trivalent europium, whose empty 4f level may set the gap, and in our tests on three chalcogenides of divalent europium, whose gaps start from 4f levels, HSE06 was 1 to 1.5 eV narrower than the measured gap.", "Coordinates of k are in the reciprocal axes of the conventional cell.", "The remaining notes are on the crystal's structure and ground state.", "r²SCAN puts Eu's filled 4f levels too high, which narrows the gap of a compound of divalent Eu or closes it, and its volume can be 5% too small. It also binds trivalent Eu too weakly, by about 0.6 eV for each Eu atom beyond its usual error, in our test against measurement.", "Beside the open 4f shell of trivalent Ce, Eu or Yb, the gap in r²SCAN usually opens at the 4f levels, and was 4 to 8 times too narrow in our tests on five oxides.", "r²SCAN can choose the wrong magnetic order, or give one to a crystal that really has none."], "caution": "Some of these results are doubtful; see the notes after them.", "values": {"refractive_index_at_long_wavelengths": 1.88, "electronic_permittivity": 3.55, "refractive_index_at_589_nm": 1.92, "refractive_index_at_589_nm_by_polarisation": {"at 11° from a": 1.89, "at 34° from c": 1.93, "along b": 1.94}, "birefringence_at_long_wavelengths": 0.044, "birefringence_at_589_nm": 0.047, "abbe_number": 33, "onset_of_direct_absorption_at_1_per_μm_eV": 3.68, "onset_above_band_gap_eV": 0.09, "onset_of_direct_absorption_at_10_per_μm_eV": 3.83, "direct_absorption_at_589_nm_per_μm": 0, "efficiency_of_an_ideal_solar_cell_0.5_μm_thick_by_direct_absorption_percent": 0.6}, "structure": {"cell": {"a": 5.287, "b": 12.452, "c": 6.737, "beta": 112.89}, "sites": [["Eu", "4e", 0.1373, 0.0541, 0.2982], ["Mo", "4e", 0.424, 0.1423, 0.8699], ["O", "4e", 0.2039, 0.0636, 0.9638], ["O", "4e", 0.2673, 0.6558, 0.411], ["O", "4e", 0.3047, 0.2275, 0.2896], ["O", "4e", 0.4969, 0.071, 0.6648], ["F", "4e", 0.0387, 0.5985, 0.9554]], "relaxed_in": "r²SCAN", "starting_structure": "a calculated one from the Materials Project"}, "ground_state": {"method": "r²SCAN", "program": "dft", "energy_above_hull_meV_per_atom": 0, "magnetic_order": "ferromagnetic", "kind_of_order_is_decided_in_this_method": false}, "notes_on_the_results": {"notes": ["Every transition is moved up by 2.85 eV, which makes the least direct gap 3.64 eV, as in HSE06. The band gap in HSE06 is 3.59 eV, and without phonons nothing is absorbed between the two.", "The transition across r²SCAN's least direct gap, at a point near k = (0.02, 0, 0.44), is forbidden or nearly so: its Kane energy 2|p|²/m is under 0.01 eV. No transition at that point up to 3.0 eV higher has a mean Kane energy of 1 eV.", "The polarisations' onsets lie close together: their spread, from where one reaches 1 per μm to where all do, is 0.04 eV.", "Up to 11 eV, the mean ε₂, smoothed, has peaks of 0.69 at 3.8 eV, 0.64 at 4.6 eV and 5.3 at 8.0 eV.", "The shift exceeds the gap that it corrects, so the strength of the absorption near the edge is uncertain. Where that absorption is strong, the index is uncertain too, even at long wavelengths. In a magnet one shift for all transitions is crude, and those within an ion's own shell, which colour many such crystals, are missing. r²SCAN misplaces the f levels of Eu, so the transitions from or to them are unreliable.", "The remaining notes are on the crystal's structure and ground state.", "Its Eu has a moment of about 6 μB, which marks it as trivalent, or nearly so. The real trivalent ion has no moment in its ground state, since its orbital moment, which is left out here, cancels its spin. r²SCAN also puts its one empty majority-spin 4f level at or just above the Fermi level, which closes any real gap or makes it far too narrow.", "The magnetic order is undecided, since the lowest states are too close to rank with confidence.", "The gap depends on the order: in r²SCAN and on the same k-points, another state, with opposed spins and no net moment, has a gap that is 0.09 eV wider."]}, "run_times": {"this_property": ["HSE06 single point with band energies (28 atoms, 18 k-points, bands at 8 k-points, spin-polarised): 2.5 min on 16 vCPUs (AMD EPYC).", "r²SCAN single point with independent-particle optics, 2 runs (28 atoms, 96 k-points, spin-polarised): 3.5 min (1 k-point for the optics, 105 empty bands) and 18 min (155 empty bands) on 16 vCPUs (AMD EPYC).", "Together these used 6.4 vCPU-hours."]}}